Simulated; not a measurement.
{"formula": "ScAmO3", "space_group": "Pnma", "property": "refractive index and optical absorption", "method": {"name": "r²SCAN by independent particles, moved to HSE06's gap, without excitons, local fields, phonons or spin–orbit coupling", "program": "dft", "known_error": "We have no test on magnets, and in our tests on 54 other crystals with direct gaps over 1.2 eV, it missed the refractive index measured below the gap by 3% on average."}, "notes": ["Spin–orbit coupling, which is left out, splits a partly filled f shell, and may change the gap and this spectrum markedly.", "The onsets share the error of HSE06's gap. We have no test on such magnets, and in our tests on four magnetic dioxides of actinides HSE06 missed the measured gap by 0.3 eV on average.", "The remaining notes are on the crystal's structure and ground state.", "Nearly all the compounds of Am from which the hull is built are copies of like elements' compounds, so a missing competing phase is likelier than usual.", "A partly filled 5f shell has several states in r²SCAN, and a calculation can end in one that is up to 0.1 eV per atom above the lowest, with another gap and another ranking of the magnetic orders. In our tests against measurement, r²SCAN bound trivalent americium too weakly, by about 0.8 eV for each Am atom, and tetravalent by 0.4. So it can make americium divalent where it really isn't.", "The ground state's moments on americium are the spins alone, without the orbital moments that spin–orbit coupling brings. In trivalent americium, the usual kind, the orbital moment cancels the spin, so americium may really have no moment.", "r²SCAN puts the filled 5f levels of americium too high and the empty ones too low, so the real gap may be much wider than r²SCAN's, as it was by 1.5 to 2 eV in our tests of three dioxides.", "r²SCAN can choose the wrong magnetic order, or give one to a crystal that really has none."], "caution": "Some of these results are doubtful; see the notes after them.", "structure": {"cell": {"a": 5.759, "b": 7.973, "c": 5.596}, "sites": [["Sc", "4a", 0, 0, 0], ["Am", "4c", 0.0471, 0.25, 0.4968], ["O", "4c", 0.4609, 0.25, 0.5996], ["O", "8d", 0.1843, 0.5473, 0.6832]], "relaxed_in": "r²SCAN", "starting_structure": "a guess, made by putting other elements into another crystal's structure, with its cell estimated from like compounds, by learned potentials and a fit to DFT's volumes"}, "values": {"refractive_index_at_long_wavelengths": 2.15, "electronic_permittivity": 4.6, "refractive_index_at_589_nm": 2.24, "refractive_index_at_589_nm_by_polarisation": {"along a": 2.19, "along b": 2.3, "along c": 2.23}, "birefringence_at_long_wavelengths": 0.073, "birefringence_at_589_nm": 0.115, "abbe_number": 11, "onset_of_direct_absorption_at_1_per_μm_eV": 2.97, "onset_above_band_gap_eV": 0.1, "onset_of_direct_absorption_at_10_per_μm_eV": 3.08, "direct_absorption_at_589_nm_per_μm": 0, "efficiency_of_an_ideal_solar_cell_0.5_μm_thick_by_direct_absorption_percent": 4.9}, "ground_state": {"method": "r²SCAN", "program": "dft", "energy_above_hull_meV_per_atom": 10, "magnetic_order": "ferromagnetic"}, "notes_on_the_results": {"notes": ["Every transition is moved up by 2.46 eV, which makes the least direct gap 2.87 eV, as in HSE06. That is also its band gap.", "The transition across r²SCAN's least direct gap, at Γ, is forbidden or nearly so: its Kane energy 2|p|²/m is under 0.01 eV. No transition at that point up to 3.0 eV higher has a mean Kane energy of 1 eV.", "Some polarisation reaches 1 per μm at 2.95 eV, and at 3.04 eV all of them do, a spread of 0.09 eV. By axis, it is first reached at 3.04 eV along a, 2.95 eV along b and 2.99 eV along c.", "Up to 10 eV, the mean ε₂, smoothed by 0.1 eV, has peaks of 4.1 at 3.3 eV, 2.2 at 6.9 eV and 5.4 at 9.4 eV.", "Sunlight (AM1.5G) offers 2.6 mA/cm² above the band gap of 2.87 eV, of which a film 500 nm thick on a mirror, with no reflection at its front, absorbs 2.1. With only the radiative loss of a perfect absorber with that gap, a film's efficiency would be 4.9%. That is as uncertain as the absorption near the edge.", "The shift exceeds the gap that it corrects, so the strength of the absorption near the edge is uncertain. Where that absorption is strong, the index is uncertain too, even at long wavelengths. In a magnet one shift for all transitions is crude, and those within an ion's own shell, which colour many such crystals, are missing. With Am, spin–orbit coupling could lower the edge by anything from almost nothing to about 1.2 eV, and no value from this spectrum is corrected for that. If p, d or f levels of Am form a band edge, spin–orbit coupling mixes them, which can brighten a weak or forbidden transition, though not one that parity forbids, and can shrink the spread between polarisations. r²SCAN misplaces the f levels of Am, so the transitions from or to them are unreliable."]}, "run_times": {"this_property": ["HSE06 single point with band energies, 2 runs (20 atoms, 36 k-points, bands at 6 k-points, spin-polarised): 8.4 to 8.7 min each on 16 vCPUs (Intel Xeon).", "PBEsol+U single point, 2 runs (20 atoms, 12 k-points, spin-polarised): 23 to 27 s each on 4 vCPUs (Intel Xeon).", "PBEsol+U search for the lowest filling of the orbitals (20 atoms, 12 k-points, spin-polarised, light settings): 2.1 min on 4 vCPUs (Intel Xeon).", "r²SCAN single point with independent-particle optics, 2 runs (20 atoms, 150 k-points, spin-polarised): 55 s (1 k-point for the optics, 92 empty bands) and 11 min (125 empty bands, k·p interpolation between the k-points) on 16 vCPUs (Intel Xeon).", "Together these used 7.9 vCPU-hours."]}}